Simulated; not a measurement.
{"formula": "RbGe3As3", "space_group": "Pnma", "property": "relaxed structure and formation energy", "method": {"name": "r²SCAN+rVV10", "program": "dft", "known_error": "On compounds with a large volume per atom in our tests, it missed measured formation enthalpies by 0.06 eV per atom and volumes by 1.7% on average. Its competing phases and elements may have used any of our builds. Put on one zero, their energies agreed within 0.13 meV per atom in nine of ten, but about one magnetic run in fifty ended in another state."}, "notes": ["A learned potential took the relaxation's first steps, and DFT finished it. No distortion of lower symmetry was looked for, except any that an order of spins or orbitals brings, so the crystal may be unstable against one.", "The hull is built from a list of measured and predicted phases of these elements, in the same method. Most of those were relaxed by a learned potential and then loosely by DFT, which in a few left the potential's cell as it was.", "A label such as Ge1 counts that element's sites, in the structure's order.", "The formation energy is relative to bcc Rb, diamond Ge and grey As.", "Our list of phases has no other structure of this formula, so none was compared."], "caution": "Some of these results are doubtful; see the notes after them.", "structure": {"cell": {"a": 9.999, "b": 3.823, "c": 19.118}, "sites": [["Rb", "4c", 0.2265, 0.25, 0.0424], ["Ge", "4c", 0.0181, 0.25, 0.6336], ["Ge", "4c", 0.311, 0.25, 0.342], ["Ge", "4c", 0.4117, 0.25, 0.7446], ["As", "4c", 0.0409, 0.25, 0.8663], ["As", "4c", 0.1156, 0.25, 0.4164], ["As", "4c", 0.2406, 0.25, 0.2209]], "relaxed_in": "r²SCAN+rVV10", "before_relaxation": {"source": "a calculated one from the Materials Project", "space_group": "Pnma", "cell": {"a": 10.294, "b": 3.892, "c": 19.443}, "sites": [["Rb", "4c", 0.219, 0.25, 0.0402], ["Ge", "4c", 0.0255, 0.25, 0.6343], ["Ge", "4c", 0.2957, 0.25, 0.3388], ["Ge", "4c", 0.4239, 0.25, 0.7436], ["As", "4c", 0.0591, 0.25, 0.8641], ["As", "4c", 0.1066, 0.25, 0.4153], ["As", "4c", 0.2249, 0.25, 0.2181]]}}, "values": {"formation_energy_eV_per_atom": -0.257, "energy_above_hull_meV_per_atom": 0, "cohesive_energy_eV_per_atom": 3.43, "band_gap_eV": 0.96, "gap_is_direct": false, "least_direct_gap_eV": 1.07, "density_g_per_cm3": 4.8, "volume_Å3_per_atom": 26.1, "magnetic_order": "none", "dimensions_of_bonding": 3, "is_polar": false, "nearest_neighbours_Å": {"Ge–As": 2.42, "Rb–As": 3.42}, "neighbours": {"Rb": "7 As at 3.42 to 3.97 Å, 2 Ge at 3.64 Å and 2 Rb at 3.82 Å", "Ge1": "2 As at 2.52 Å and 1 Ge at 2.56 Å [2 more As at 3.50 Å]", "Ge2": "4 As (2 at 2.42 and 2 at 2.46 Å) [GeAs₄ tetrahedron, angles 102 to 112°]", "Ge3": "3 As (1 at 2.48 and 2 at 2.49 Å) and 1 Ge at 2.56 Å [GeAs₃, with angles of 99 and 101°]", "As1": "3 Ge (2 at 2.46 and 1 at 2.48 Å) and 3 Rb (2 at 3.72 and 1 at 3.84 Å)", "As2": "3 Ge (1 at 2.42 and 2 at 2.52 Å) and 3 Rb (2 at 3.46 and 1 at 3.97 Å)", "As3": "3 Ge (1 at 2.42 and 2 at 2.49 Å) and 1 Rb at 3.42 Å"}, "lowest_mixture_of_other_formulas": [{"formula": "Rb2Ge3As3", "space_group": "Pnnm", "share_of_atoms": 0.571, "formation_energy_eV_per_atom": -0.391, "structure_is_by_analogy": true}, {"formula": "GeAs", "space_group": "C2/m", "share_of_atoms": 0.429, "formation_energy_eV_per_atom": -0.056, "structure_is_from": "the Materials Project"}], "energy_above_that_mixture_meV_per_atom": -10}, "notes_on_the_results": {"notes": ["Through its 2 As, Ge1 shares corners with 4 Ge (Ge–As–Ge 99 to 102°). Through its 4 As, Ge2 shares corners with 8 Ge (Ge–As–Ge 90 to 102°). Through its 3 As, Ge3 shares corners with 6 Ge (Ge–As–Ge 90 to 101°). That count leaves out Rb.", "No moments survive from a start with parallel spins.", "The band gap is indirect, from a point near k = (0, 0.1, 0) to a point near k = (0.32, 0, 0). At their nearest, the two edges' k-points lie 0.25 Å⁻¹ apart. The least direct gap lies at a point near k = (0.22, 0, 0). Here k is in the reciprocal axes of the conventional cell.", "At its size, the gap in r²SCAN+rVV10 is typically 20 to 40% too narrow, by our tests, and can be under half the real one."]}, "run_times": {"relaxation_and_ground_state": ["r²SCAN+rVV10 single point, 2 runs (28 atoms): 36 s (12 k-points, spin-polarised) and 70 s (72 k-points) on 4 vCPUs.", "r²SCAN+rVV10 relaxation, 2 runs (28 atoms): 90 s (12 k-points, 9 steps) and 1.9 min (72 k-points, 7 steps) on 4 vCPUs.", "r²SCAN+rVV10 single point with band energies (28 atoms, 12 k-points, bands at 46 k-points): 21 s on 16 vCPUs (AMD EPYC).", "r²SCAN+rVV10 single point with band energies, 2 runs (28 atoms, 12 k-points): 30 s (bands at 15 k-points) and 56 s (bands at 14 k-points) on 4 vCPUs (AMD EPYC).", "Together these used 32 vCPU-minutes."]}}